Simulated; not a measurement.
{"formula": "Ba2RhO3F", "space_group": "P4/nmm", "property": "effective masses", "method": {"name": "r²SCAN without spin–orbit coupling or phonons, as the bare bands' conductivity masses, averaged over each edge's carriers at 300 K", "program": "The DFT code and BoltzTraP2 26.3.1", "known_error": "Our tests don't cover masses that fail their checks, or that are from a gap under 0.1 eV."}, "notes": ["Carrier masses, by BoltzTraP2 on the DFT code's bands in r²SCAN without spin–orbit coupling, whose gap is 0.05 eV. They are averaged over the carriers in all of a band edge's valleys at 300 K, with one relaxation time. The figures in these notes are only a guide, and aren't given as values.", "Values are capped at 50 mₑ. A heavier mass is only rough, and the interpolation's noise can make it far too light."], "caution": "Some of these results are doubtful; see the notes after them.", "structure": {"origin_choice": 2, "cell": {"a": 4.052, "c": 13.689}, "sites": [["Ba", "2c", 0.25, 0.25, 0.1063], ["Ba", "2c", 0.25, 0.25, 0.3777], ["Rh", "2c", 0.25, 0.25, 0.7696], ["O", "2c", 0.25, 0.25, 0.9141], ["O", "4f", 0.75, 0.25, 0.2531], ["F", "2c", 0.25, 0.25, 0.58]], "relaxed_in": "r²SCAN", "starting_structure": "a calculated one from the Open Quantum Materials Database"}, "values": {"electron_mass_mₑ": null, "hole_mass_mₑ": null}, "ground_state": {"method": "r²SCAN", "program": "dft", "energy_above_hull_meV_per_atom": 58, "magnetic_order": "none"}, "notes_on_the_results": {"notes": ["Electrons, whose edge lies at Γ: 0.19 mₑ in the ab plane and 500 along c, with a harmonic mean of 0.28. Their density-of-states mass, with all bands and valleys, is 0.97 mₑ. At the edge's own wavevector, the next band lies 0.01 eV higher. Among the states within 0.1 eV of the edge, that vertical distance falls to zero.", "Holes, whose edge lies at A: 1.57 mₑ in the ab plane and 9.04 along c, with a harmonic mean of 2.17. Their density-of-states mass, with all bands and valleys, is 3.14 mₑ. Two bands meet at the edge, to within 5 meV.", "With a gap under 0.1 eV the masses are unsure, since a slight error in the levels could close it, or change a light mass greatly.", "The remaining notes are on the crystal's structure and ground state.", "In r²SCAN, a gap as narrow as this crystal's is often half the real one, or less."]}, "run_times": {"this_property": ["r²SCAN single point with band energies (14 atoms, 196 k-points, bands at 40 k-points): 15 s on 4 vCPUs (AMD EPYC).", "r²SCAN single point with band energies, 5 runs (14 atoms, 196 k-points): from 11 s (bands at 148 k-points) to 15 s (bands at 320 k-points) on 16 vCPUs (AMD EPYC), summing to 63 s.", "BoltzTraP2, band interpolation and Boltzmann transport (14 atoms, 8 bands, 432 irreducible k-points): 15 s on 4 vCPUs (AMD EPYC).", "Together these used 19 vCPU-minutes."]}}